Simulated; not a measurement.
{"formula": "Ba3Sc4O9", "space_group": "R-3", "property": "surface energy and band edges", "of": {"face": "(0 1 -1 2)", "terminations": ["BaO, with O at 0.57 Å beneath it as cut", "O, with Ba at 0.16 Å beneath it as cut"]}, "method": {"name": "r²SCAN on a slab, with HSE06 for the band edges that are marked so", "program": "dft", "known_error": "In our tests on ten faces, ionisation energies were on average 0.4 eV off in HSE06 and 0.8 in r²SCAN, and up to 1.1 and 1.7 too low (MgO), and seven faces' affinities 0.3 and 0.4 eV off on average, and up to 0.9 and 1.2; the surface energy is untested."}, "notes": ["The cut breaks 20.1 Ba–O (2.68 to 3.15 Å) and 6.0 Sc–O (2.07 Å) bonds per nm², for the two new faces together.", "The slab's two sides differ, so its energy and stress are their means, and any pair of numbers is in the order of the terminations.", "The slab is bare and stoichiometric. A learned potential (PET-OMat) chose its cut and starting positions, from which r²SCAN relaxed it, with its middle held. A reconstruction may have been missed.", "The remaining notes are on the crystal's structure and ground state.", "The gap in r²SCAN is typically 20 to 30% too narrow, by our tests."], "structure": {"cell": {"a": 5.791, "c": 23.806}, "sites": [["Ba", "3a", 0, 0, 0], ["Ba", "6c", 0, 0, 0.4213], ["Sc", "6c", 0, 0, 0.1577], ["Sc", "6c", 0, 0, 0.2821], ["O", "9e", 0.5, 0, 0], ["O", "18f", 0.011, 0.4824, 0.4438]], "relaxed_in": "r²SCAN", "starting_structure": "a guess, made by putting other elements into another crystal's structure, and relaxing or resizing it with learned potentials", "slab": {"atoms": 80, "thickness_A": 23.1, "surface_cell": {"a": 5.79, "b": 8.61, "gamma": 90.0}}}, "values": {"mean_surface_energy_J_per_m2": 0.94, "ionisation_energy_eV": [4.27, 4.48], "electron_affinity_eV": [0.17, 0.39], "ionisation_energy_hse06_eV": [4.92, 5.11], "electron_affinity_hse06_eV": [-0.17, 0.02], "mean_tensile_surface_stress_averaged_over_directions_N_per_m": 1.2, "outer_atoms_move_out_from_slab_middle_A": [{"O": 0.05, "Ba": -0.21}, {"O": -0.08}]}, "ground_state": {"method": "r²SCAN", "program": "dft", "energy_above_hull_meV_per_atom": 0, "magnetic_order": "none"}, "notes_on_the_results": {"notes": ["Another cut of this face gives 0.94 J/m²."]}, "run_times": {"this_property": ["The learned potential PET-OMat, first guess at the structure, which DFT may not use (16 atoms): 9 s on 4 vCPUs (AMD EPYC).", "The learned potential PET-OMat, screening and relaxations of candidate slabs, 4 runs: from 2.1 min (at most 128 atoms, 1 face) to 6.7 min (at most 128 atoms, 14 faces) on 16 vCPUs, summing to 14 min.", "r²SCAN single point, 12 runs (cell with vacuum): from 11 s (48 atoms, 16 k-points) to 3.0 min (160 atoms, 8 k-points) on 16 vCPUs (AMD EPYC), summing to 12 min.", "r²SCAN single point, 6 runs: from 8 s (16 atoms, 4×4×4 k-mesh) to 35 s (32 atoms, 48 k-points) on 4 vCPUs (AMD EPYC), summing to 1.8 min.", "r²SCAN relaxation in a fixed cell, 9 runs (cell with vacuum): from 13 s (32 atoms, 9 k-points, 7 steps) to 2.1 min (160 atoms, 3 k-points, 10 steps) on 16 vCPUs (AMD EPYC), summing to 8.9 min.", "r²SCAN single point with band energies, 4 runs (cell with vacuum): from 26 s (48 atoms, 16 k-points, bands at 14 k-points) to 5.2 min (160 atoms, 8 k-points, bands at 22 k-points) on 16 vCPUs (AMD EPYC), summing to 12 min.", "r²SCAN single point with band energies, 2 runs (16 atoms, bands at 1 k-point): 6 s (25 k-points) and 7 s (32 k-points) on 4 vCPUs (AMD EPYC).", "HSE06 single point with band energies (16 atoms, 25 k-points, bands at 5 k-points): 15 s on 16 vCPUs (AMD EPYC).", "HSE06 single point, 4 runs (cell with vacuum): from 38 s (32 atoms, 9 k-points) to 3.4 min (96 atoms, 3 k-points) on 16 vCPUs (AMD EPYC), summing to 8.6 min.", "Together these used 15 vCPU-hours.", "These runs were for 5 cuts of its faces together."]}}